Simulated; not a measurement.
{"film": "amorphous In–Ga–Zn oxide (In:Ga:Zn = 2:3:1)", "defect": "an oxygen vacancy", "method": "Plane-wave PAW DFT in VASP 6.6.1, with the potentials In_d, Ga_d_GW, Zn, O and H, at 450 eV, in a periodic amorphous cell of about 72 metal atoms, made self-consistent at the one k-point (¼, ¼, ¼). Each run begins with a rough one in PBEsol, which in a charged cell gives a BRMIX warning, as it starts from neutral atoms. Every run is a single point at a structure that r²SCAN relaxed in our DFT code, in a cell that a learned potential had quenched. A defect's structure is a minimum from a search about one site. It needn't be the lowest there, nor its charge the stable one. The cell has one defect for about 100 O, and a uniform background cancels any charge. Its O are matched to the perfect film's by the least movement, which also names any vacant site, and a distance from the defect is from the nearest of that site and its H. r²SCAN and LAK are meta-GGAs, and HSE06 is a screened hybrid. A shift is a core electron's binding energy, as XPS sees it, less its element's mean in the perfect cell. An initial-state shift has no hole, and is that of the depth of r²SCAN's 1s level, for the metals too. A shift with the hole comes from the cost in total energy of taking an electron from one atom's O 1s, In 3d, Ga 2p or Zn 2p shell and out of the cell, while the valence electrons relax, without spin, and the atoms and the other core electrons are held. That cost less the 1s level's depth is set against its mean over eight O, or two atoms of that metal, drawn at random from the perfect cell, and the difference is added to the initial-state shift. A defect's cell is aligned with the perfect one on the levels of the half of the atoms that lie furthest from the defect. The atoms described are any hydroxyl's O, the nearest metal to any H on metal and, where electrons are trapped, the nearby metal or pair of metals whose spheres gain most s electrons in r²SCAN. Beside an H, those must also match the metals that hold the electrons in our DFT code. If that leaves no O or no metal, the most changed one is added, which is that within 4 Å whose 1s level the defect moves most, up or down. In, Ga and Zn count as bonded to O within 2.65, 2.35 and 2.5 Å, and to H within 2.45, 2.2 and 2.25, and H to O within 1.3.", "film's_making": "The film is modelled by 8 cubic, periodic and stoichiometric cells of 174 atoms, with no surface and no hydrogen of their own. A learned potential cooled each from a melt, at 10 K/ps from 1,900 to 700 K, at no pressure. r²SCAN relaxed the cells to zero pressure, though a cube keeps a shear stress of about 1 GPa, and aged them: it put a vacancy (neutral, and +2) or a proton at each O, or a hydride beside each metal atom, relaxed, undid that and relaxed again, and kept any form that was over 0.04 eV lower with no O–O or metal–metal bond. A wider search can still find lower ones. A sputtered or ALD film isn't made so, and its structure may differ.", "known_errors": "An initial-state shift can have the wrong sign beside a defect: in our first 450 or so defects, r²SCAN's hole added 0.4 to 1.0 eV at a hydroxyl, and took 0.3 to 1.0 eV from a metal with trapped electrons, 0.2 ± 0.1 from a hydride's metal and 0.1 ± 0.2 from an O beside a vacancy. Beside a charged defect that was alone, with no free carriers, the shifts would be roughly 0.2 eV higher for each positive charge and lower for each negative one, which can be 100% of them, and that isn't added. The few drawn atoms leave the zero of the shifts with a hole unsure by about 0.04 eV, or 8% of a shift of 0.5 eV. In five defects' cells, a cutoff of 600 eV or four k-points moved r²SCAN's shifts by at most 0.01 eV, or 2% of their mean size. Between gases, such shifts were within about 5% of those of PySCF with all electrons, though each metal had only two or three gases. No larger cell was tried, and no second code has repeated a film.", "lab_check": "Against hydroxyls' measured O 1s shifts in eight crystalline hydroxides and oxyhydroxides, r²SCAN's were 14% (0.16 eV) off on average, mostly too small, which passes our bar of 25%. LAK's and HSE06's were 12% off. In amorphous InGaZnO₄, ZnGa₂O₄ and ZnAl₂O₄, seven separations of O 1s from a metal's line, less the same in that metal's own oxide, were 92% (0.23 eV) off in r²SCAN, which misses that bar, though the sources themselves scatter by 0.1 to 0.3 eV. The shifts of metal–metal bonds in GaSe and InSe had the right sign and were 33% too small, but are too few for a test. No shift at a vacancy or a hydride was checked.", "series": "XPS shifts: oxygen vacancies in amorphous In–Ga–Zn oxide (In:Ga:Zn = 2:3:1)", "cell": {"name": "cell 4, site 163", "atoms_with_no_defect": "In24 Ga36 Zn12 O102", "side_Å": 13.04, "film's_density_g/cm³": 5.81}, "charge": "0", "metals_about_the_vacant_site_in_the_perfect_film": "In2GaZn", "atoms_within_4_Å_of_the_defect_or_described_below,_by_their_numbers_in_this_cell,_xyz_in_Å": "the vacant site: 0.00 0.00 0.00; Zn 68: 0.02 1.01 -1.00; In 0: 1.15 0.62 1.25; In 19: 0.34 -2.06 -0.92; O 172: -1.69 -1.49 -0.77; O 79: -2.00 1.45 -0.59; Ga 28: -2.69 -0.18 0.00; O 162: 1.73 -1.97 0.74; O 105: 2.04 -1.06 -1.69; O 111: -0.48 0.68 -2.88; O 128: 1.11 2.68 -0.84; O 142: -2.64 -0.63 1.80; O 169: 1.20 -0.34 3.11; O 90: 3.29 0.87 0.56; O 127: -1.44 2.24 2.24; Ga 27: -2.41 2.79 0.69; In 18: 3.56 -1.22 -0.13; O 157: 1.71 2.33 2.58; Zn 67: 2.91 2.61 -0.25; O 101: -0.05 -3.21 2.28; O 84: -0.77 -2.27 -3.13", "atoms": [{"line": "O 1s of atom 128", "is": "the most changed O within 4 Å", "neighbours_(and_how_many_O_each_metal_has)": "Ga at 1.81 Å (4 O), Zn at 1.90 Å (4 O), Zn at 2.00 Å (3 O)", "from_the_defect_Å": 3.02, "in_the_perfect_film": "Ga at 1.87 Å (4 O), Zn at 1.93 Å (4 O), Zn at 2.00 Å (5 O), In at 2.38 Å (5 O)", "moved_from_there_Å": 0.41, "initial-state_shift_in_r²SCAN_eV": -0.17, "of_which_the_change_from_the_perfect_film_eV": -0.87, "shift_with_the_hole_eV": {"r²SCAN": -0.29, "LAK": -0.29, "HSE06": -0.34}}, {"line": "In 3d of atom 0", "is": "a metal with a share of the trapped electrons", "neighbours": "O at 2.09, 2.24 and 2.26 Å; nearest metal Zn at 2.54 Å", "from_the_defect_Å": 1.81, "in_the_perfect_film": "O at 2.03, 2.07, 2.10, 2.18 and 2.38 Å; nearest metal Zn at 2.97 Å", "moved_from_there_Å": 0.38, "s_electrons_gained_in_r²SCAN": 0.21, "initial-state_shift_in_r²SCAN_eV": 0.2, "of_which_the_change_from_the_perfect_film_eV": 0.0, "shift_with_the_hole_eV": {"r²SCAN": -0.38, "LAK": -0.36, "HSE06": -0.44}}, {"line": "Zn 2p of atom 68", "is": "a metal with a share of the trapped electrons", "neighbours": "O at 1.97, 2.00 and 2.10 Å; nearest metal In at 2.54 Å", "from_the_defect_Å": 1.42, "in_the_perfect_film": "O at 1.94, 2.00, 2.07, 2.12 and 2.18 Å; nearest metal Ga at 2.78 Å", "moved_from_there_Å": 1.04, "s_electrons_gained_in_r²SCAN": 0.08, "initial-state_shift_in_r²SCAN_eV": 0.98, "of_which_the_change_from_the_perfect_film_eV": 0.47, "shift_with_the_hole_eV": {"r²SCAN": 0.33, "LAK": 0.31, "HSE06": 0.27}}], "other_atoms_within_4_Å": {"columns": "the atom (and its neighbours), its distance from the defect in Å, its initial-state shift in r²SCAN, and the change in that from the perfect film, in eV", "rows": ["In 19 (5 O) 2.28 0.26 0.20", "O 172 (InGa2) 2.38 0.14 0.36", "O 79 (Ga2Zn, was Ga3) 2.54 0.31 0.10", "Ga 28 (4 O) 2.70 0.54 0.30", "O 162 (In2Ga) 2.72 -0.24 0.19", "O 105 (In2Ga, was In2GaZn) 2.85 0.02 -0.39", "O 111 (Ga2Zn) 3.00 0.18 0.08", "O 142 (Ga3) 3.26 0.75 0.00", "O 169 (In3Zn) 3.35 0.26 -0.08", "O 90 (In2GaZn) 3.45 -0.06 -0.13", "O 127 (InGa2) 3.48 -0.18 -0.39", "Ga 27 (5 O) 3.75 -0.06 -0.23", "In 18 (6 O) 3.77 -0.18 0.04", "O 157 (In4) 3.87 -0.05 -0.27", "Zn 67 (4 O) 3.92 -0.02 -0.28", "O 101 (InGa2) 3.94 0.01 -0.08", "O 84 (In2Ga2, was InGa2) 3.95 0.03 0.25"]}, "initial-state_shifts_in_r²SCAN_of_the_cell's_101_O": {"mean_change_from_the_perfect_film_of_the_13_within_4_Å_eV": -0.09, "greatest_eV": {"here": 0.95, "at_the_same_sites_in_the_perfect_film": 1.05}, "number_over_+0.8_eV": {"here": 3, "at_the_same_sites_in_the_perfect_film": 1}}, "mean_seconds_for_one_hole_on_16_vCPUs,_with_the_last_two_starting_from_r²SCAN's_orbitals": {"the start in PBEsol": 353, "r²SCAN": 522, "LAK": 658, "HSE06": 3656}, "run_times": ["r²SCAN ground state, with core levels and field gradients, in VASP, 2 runs (173 to 174 atoms): 665 to 728 s each on 16 vCPUs (AMD EPYC, Intel Xeon).", "single points with a core hole in r²SCAN, then LAK, then HSE06, in VASP, 3 runs (173 atoms): 4,534 to 5,779 s each on 16 vCPUs (AMD EPYC).", "LAK ground state, with core levels and field gradients, in VASP (173 atoms): 1,098 s on 16 vCPUs (AMD EPYC).", "HSE06 ground state, with core levels and field gradients, in VASP (173 atoms): 3,151 s on 16 vCPUs (AMD EPYC)."]}